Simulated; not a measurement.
{"formula": "La7PN5", "space_group": "Cmcm", "property": "Bader charges", "method": {"name": "r²SCAN, with Bader's analysis of the density", "program": "our DFT code", "known_error": "In our tests on over 100 crystals, our DFT code's and VASP's mean charges of an element differed by 0.01 e in the median, and by about 0.3 e at most, in perchlorates, where our DFT code's match a calculation with all the electrons."}, "notes": ["Sites are numbered by element in the order of the structure's list, and are given only where an element's atoms differ by 0.05 e or more.", "A Bader charge is not an oxidation state: in a salt it's usually smaller, and in an alloy it also counts how the atoms share the space.", "Our own script averages the atoms' charges, and gives any maximum of the density on a bond between two like atoms of a non-metal or metalloid to those atoms.", "Electrons between the atoms, as in an electride, count as an atom's unless the density has a maximum there."], "structure": {"cell": {"a": 3.844, "b": 12.487, "c": 22.391}, "sites": [["La", "4c", 0, 0.4838, 0.25], ["La", "8f", 0, 0.0832, 0.6029], ["La", "8f", 0, 0.1829, 0.1659], ["La", "8f", 0, 0.3627, 0.5323], ["P", "4c", 0, 0.805, 0.25], ["N", "4a", 0, 0, 0], ["N", "8f", 0, 0.2759, 0.0735], ["N", "8f", 0, 0.4467, 0.6426]], "relaxed_in": "r²SCAN", "starting_structure": "a calculated one from the Alexandria database"}, "values": {"mean_charges_e": {"La": 1.56, "P": -1.81, "N": -1.83}, "charges_of_unlike_sites_e": {"La1": 1.26, "La2": 1.65, "La3": 1.54, "La4": 1.66}, "mean_basin_volumes_Å3": {"La": 22.0, "P": 30.8, "N": 16.8}}, "ground_state": {"method": "r²SCAN", "program": "our DFT code", "energy_above_hull_meV_per_atom": 6, "magnetic_order": "none"}, "run_times": {"this_property": ["Our DFT code, r²SCAN single point with Bader charges (26 atoms, 216 k-points): 19 s on 16 vCPUs (AMD EPYC)."]}}